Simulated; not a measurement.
{"material": "amorphous Hf₀.₅Si₀.₅O₁.₄₅N₀.₃₆ on 4H-SiC", "family": "amorphous insulators on GaN and silicon carbide", "design": {"channel": "4H-SiC", "host": "Si", "guest": "Hf", "share": 0.5, "nitrogen": 0.2}, "what": "one periodic stack of amorphous Hf₀.₅Si₀.₅O₁.₄₅N₀.₃₆ and 4H-SiC(0001), with two interfaces", "formula": "Hf19C120H24N16O64Si139", "method": "Quenched from the melt with the learned potential PET-MAD, and partly relaxed in r²SCAN with the channel's inner planes held. The barriers use this stack's line-up, HSE06 edges for the channel, and dielectric-dependent PBE0 edges for the vibrating glass. The channel is two mirrored halves, whose backs are capped with hydrogen and face each other across a gap.", "check_against_measurements": {"summary": "Barriers for holes were compared with 18 photoemission values from three groups, mostly of simple oxides on GaN. A change of insulator within one group's values was 0.63 eV off, against 1.03 eV for predicting no change, but among the metal oxides alone it was hardly better than predicting no change. Barriers for electrons failed the same check (1.6 eV off, no better than no change), and oxynitrides, the interface's own dipole and the other properties are unchecked.", "properties": {"barrier for holes": {"bar": "missed, with an error in a change of 0.63 eV, where 0.5 was allowed and predicting no change gives 1.03", "least_change_taken_as_resolved": "0.65 eV"}}, "failed": {"barrier for electrons": "an error in a change of 1.63 eV, against a bar of 0.50 and 1.60 for predicting no change"}}, "known_limit": "Against 12 measured cases on GaN and SiC, ten of this method's conduction edges were within about 0.8 eV, as often high as low. MgO's was about 3 eV too low, and that of an oxide of Al and Ti 1.5 eV too high. So a change in the barrier for electrons between insulators was no better than predicting none.", "caveats": ["By our own rule, a cell is partly crystallised if its cations' strongest Bragg peak is over half a perfect crystal's. Glassy ones have 0.15 to 0.4 of it, and some lie between.", "The hybrid's gaps of these glasses can miss those of real films by about 2 eV either way. Silica's is 9.9 eV against a measured 8.9 (Afanas'ev and Stesmans, 2000), and MgO's barriers on GaN are 2.3 eV for holes and 0.1 for electrons, against a measured 1.2 and 2.8 (Supardan and colleagues, 2019)."], "against_photoemission": "This very pair wasn't compared. In the check's Al₂Hf₂O₇ on 4H-SiC, the insulator's conduction edge over the channel's valence edge is 0.24 eV below one group's measured value, and the barrier for holes is 1.01 eV above one group's measured value. In the check's HfO₂ on 4H-SiC, the insulator's conduction edge over the channel's valence edge is 0.23 eV above one group's measured value, and the barrier for holes is 0.57 eV above one group's measured value. In the check's SiO₂ on 4H-SiC, the insulator's conduction edge over the channel's valence edge is 0.13 eV above one group's measured value, and the barrier for holes is 0.88 eV above one group's measured value. Nitrogen moves the valence edge, and this design may miss by another amount.", "quench_ps": 13.8, "partly_crystallised": false, "strongest_bragg_peak_of_the_cations": 0.176, "barriers_ev": {"electrons": 1.128, "holes": 1.531}, "r2scan_gap_at_one_k_point_ev": 2.776, "largest_force_left_ev_angstrom": 0.079, "structure_from_learned_potential": {"lattice_angstrom": [[9.228, 5.328, 0.0], [-9.228, 5.328, 0.0], [0.0, 0.0, 45.144]], "sites_fractional": [["Si", 0.9976, 0.5003, 0.6078], ["Si", 0.1621, 0.8318, 0.6083], ["Si", 0.996, 0.9982, 0.6078], ["Si", 0.1609, 0.3333, 0.6069], ["Si", 0.3306, 0.6695, 0.6052], ["Si", 0.3257, 0.1675, 0.608], ["Si", 0.4963, 0.5037, 0.6067], ["Si", 0.6626, 0.8333, 0.6054], ["Si", 0.4987, 0.0073, 0.6079], ["Si", 0.6622, 0.3338, 0.6073], ["Si", 0.8328, 0.6709, 0.6089], ["Si", 0.829, 0.1641, 0.607], ["C", 0.1636, 0.6671, 0.5933], ["C", 0.3291, 0.0008, 0.5944], ["C", 0.1614, 0.1669, 0.5933], ["C", 0.3291, 0.5009, 0.5927], ["C", 0.4969, 0.8382, 0.5929], ["C", 0.4951, 0.3348, 0.5941], ["C", 0.6653, 0.6669, 0.5929], ["C", 0.8305, 0.999, 0.5931], ["C", 0.6649, 0.1688, 0.593], ["C", 0.8307, 0.5015, 0.5948], ["C", 0.9989, 0.8338, 0.5933], ["C", 0.9948, 0.3331, 0.5934], ["Si", 0.166, 0.6668, 0.5513], ["Si", 0.3323, 1.0, 0.5519], ["Si", 0.1657, 0.1664, 0.5515], ["Si", 0.3325, 0.4999, 0.551], ["Si", 0.4995, 0.8347, 0.5511], ["Si", 0.499, 0.3336, 0.5517], ["Si", 0.667, 0.6666, 0.5513], ["Si", 0.8331, 0.9997, 0.5513], ["Si", 0.6664, 0.167, 0.5513], ["Si", 0.8329, 0.5004, 0.552], ["Si", 0.9999, 0.8334, 0.5516], ["Si", 0.9989, 0.3333, 0.5514], ["C", 0.1667, 0.5, 0.5374], ["C", 0.3333, 0.8333, 0.5374], ["C", 0.1667, 1.0, 0.5374], ["C", 0.3333, 0.3333, 0.5374], ["C", 0.5, 0.6667, 0.5374], ["C", 0.5, 0.1667, 0.5374], ["C", 0.6667, 0.5, 0.5374], ["C", 0.8333, 0.8333, 0.5374], ["C", 0.6667, 1.0, 0.5374], ["C", 0.8333, 0.3333, 0.5374], ["C", 0.0, 0.6667, 0.5374], ["C", 0.0, 0.1667, 0.5374], ["Si", 0.1667, 0.5, 0.4955], ["Si", 0.3333, 0.8333, 0.4955], ["Si", 0.1667, 1.0, 0.4955], ["Si", 0.3333, 0.3333, 0.4955], ["Si", 0.5, 0.6667, 0.4955], ["Si", 0.5, 0.1667, 0.4955], ["Si", 0.6667, 0.5, 0.4955], ["Si", 0.8333, 0.8333, 0.4955], ["Si", 0.6667, 1.0, 0.4955], ["Si", 0.8333, 0.3333, 0.4955], ["Si", 0.0, 0.6667, 0.4955], ["Si", 0.0, 0.1667, 0.4955], ["C", 0.1667, 0.6667, 0.4815], ["C", 0.3333, 0.0, 0.4815], ["C", 0.1667, 0.1667, 0.4815], ["C", 0.3333, 0.5, 0.4815], ["C", 0.5, 0.8333, 0.4815], ["C", 0.5, 0.3333, 0.4815], ["C", 0.6667, 0.6667, 0.4815], ["C", 0.8333, 0.0, 0.4815], ["C", 0.6667, 0.1667, 0.4815], ["C", 0.8333, 0.5, 0.4815], ["C", 0.0, 0.8333, 0.4815], ["C", 0.0, 0.3333, 0.4815], ["Si", 0.1667, 0.6667, 0.4397], ["Si", 0.3333, 0.0, 0.4397], ["Si", 0.1667, 0.1667, 0.4397], ["Si", 0.3333, 0.5, 0.4397], ["Si", 0.5, 0.8333, 0.4397], ["Si", 0.5, 0.3333, 0.4397], ["Si", 0.6667, 0.6667, 0.4397], ["Si", 0.8333, 0.0, 0.4397], ["Si", 0.6667, 0.1667, 0.4397], ["Si", 0.8333, 0.5, 0.4397], ["Si", 0.0, 0.8333, 0.4397], ["Si", 0.0, 0.3333, 0.4397], ["C", 1.0, 0.5, 0.4259], ["C", 0.1667, 0.8333, 0.4259], ["C", 0.0, 0.0, 0.4259], ["C", 0.1667, 0.3333, 0.4259], ["C", 0.3333, 0.6667, 0.4259], ["C", 0.3333, 0.1667, 0.4259], ["C", 0.5, 0.5, 0.4259], ["C", 0.6667, 0.8333, 0.4259], ["C", 0.5, 1.0, 0.4259], ["C", 0.6667, 0.3333, 0.4259], ["C", 0.8333, 0.6667, 0.4259], ["C", 0.8333, 0.1667, 0.4259], ["Si", 1.0, 0.5, 0.3839], ["Si", 0.1667, 0.8333, 0.3839], ["Si", 0.0, 0.0, 0.3839], ["Si", 0.1667, 0.3333, 0.3839], ["Si", 0.3333, 0.6667, 0.3839], ["Si", 0.3333, 0.1667, 0.3839], ["Si", 0.5, 0.5, 0.3839], ["Si", 0.6667, 0.8333, 0.3839], ["Si", 0.5, 1.0, 0.3839], ["Si", 0.6667, 0.3333, 0.3839], ["Si", 0.8333, 0.6667, 0.3839], ["Si", 0.8333, 0.1667, 0.3839], ["C", 0.1667, 0.6667, 0.37], ["C", 0.3333, 0.0, 0.37], ["C", 0.1667, 0.1667, 0.37], ["C", 0.3333, 0.5, 0.37], ["C", 0.5, 0.8333, 0.37], ["C", 0.5, 0.3333, 0.37], ["C", 0.6667, 0.6667, 0.37], ["C", 0.8333, 0.0, 0.37], ["C", 0.6667, 0.1667, 0.37], ["C", 0.8333, 0.5, 0.37], ["C", 0.0, 0.8333, 0.37], ["C", 0.0, 0.3333, 0.37], ["H", 0.1667, 0.6667, 0.3463], ["H", 0.3333, 0.0, 0.3463], ["H", 0.1667, 0.1667, 0.3463], ["H", 0.3333, 0.5, 0.3463], ["H", 0.5, 0.8333, 0.3463], ["H", 0.5, 0.3333, 0.3463], ["H", 0.6667, 0.6667, 0.3463], ["H", 0.8333, 0.0, 0.3463], ["H", 0.6667, 0.1667, 0.3463], ["H", 0.8333, 0.5, 0.3463], ["H", 0.0, 0.8333, 0.3463], ["H", 0.0, 0.3333, 0.3463], ["Si", 0.9999, 0.5012, 0.004], ["Si", 0.1679, 0.8358, 0.0007], ["Si", 0.0002, 0.0085, 0.997], ["Si", 0.17, 0.3366, 0.9994], ["Si", 0.3316, 0.6657, 0.0007], ["Si", 0.3365, 0.1708, 0.9984], ["Si", 0.5091, 0.5055, 0.9991], ["Si", 0.6668, 0.8361, 0.9999], ["Si", 0.4988, 0.9988, 0.0001], ["Si", 0.669, 0.3354, 0.0007], ["Si", 0.8374, 0.6707, 0.9995], ["Si", 0.8316, 0.1689, 0.9999], ["C", 0.1681, 0.6692, 0.0152], ["C", 0.3337, 0.0026, 0.0132], ["C", 0.1676, 0.1682, 0.0128], ["C", 0.3383, 0.5023, 0.0131], ["C", 0.4997, 0.8324, 0.0141], ["C", 0.5017, 0.3362, 0.0137], ["C", 0.6716, 0.6717, 0.0134], ["C", 0.8338, 0.0023, 0.0129], ["C", 0.6656, 0.1669, 0.0139], ["C", 0.8339, 0.5035, 0.0148], ["C", 0.0016, 0.8401, 0.0126], ["C", 0.0009, 0.3341, 0.0141], ["Si", 0.1674, 0.6675, 0.0566], ["Si", 0.3333, 0.0007, 0.0555], ["Si", 0.1666, 0.1664, 0.0551], ["Si", 0.3346, 0.5001, 0.0554], ["Si", 0.5001, 0.833, 0.0559], ["Si", 0.4997, 0.3337, 0.0555], ["Si", 0.6676, 0.6675, 0.0556], ["Si", 0.8338, 0.0002, 0.0553], ["Si", 0.6663, 0.1665, 0.0557], ["Si", 0.8329, 0.5008, 0.0563], ["Si", 0.0002, 0.8353, 0.0552], ["Si", 0.0, 0.3329, 0.056], ["C", 0.1667, 0.5, 0.0696], ["C", 0.3333, 0.8333, 0.0696], ["C", 0.1667, 1.0, 0.0696], ["C", 0.3333, 0.3333, 0.0696], ["C", 0.5, 0.6667, 0.0696], ["C", 0.5, 0.1667, 0.0696], ["C", 0.6667, 0.5, 0.0696], ["C", 0.8333, 0.8333, 0.0696], ["C", 0.6667, 1.0, 0.0696], ["C", 0.8333, 0.3333, 0.0696], ["C", 0.0, 0.6667, 0.0696], ["C", 0.0, 0.1667, 0.0696], ["Si", 0.1667, 0.5, 0.1115], ["Si", 0.3333, 0.8333, 0.1115], ["Si", 0.1667, 1.0, 0.1115], ["Si", 0.3333, 0.3333, 0.1115], ["Si", 0.5, 0.6667, 0.1115], ["Si", 0.5, 0.1667, 0.1115], ["Si", 0.6667, 0.5, 0.1115], ["Si", 0.8333, 0.8333, 0.1115], ["Si", 0.6667, 1.0, 0.1115], ["Si", 0.8333, 0.3333, 0.1115], ["Si", 0.0, 0.6667, 0.1115], ["Si", 0.0, 0.1667, 0.1115], ["C", 0.1667, 0.6667, 0.1255], ["C", 0.3333, 0.0, 0.1255], ["C", 0.1667, 0.1667, 0.1255], ["C", 0.3333, 0.5, 0.1255], ["C", 0.5, 0.8333, 0.1255], ["C", 0.5, 0.3333, 0.1255], ["C", 0.6667, 0.6667, 0.1255], ["C", 0.8333, 0.0, 0.1255], ["C", 0.6667, 0.1667, 0.1255], ["C", 0.8333, 0.5, 0.1255], ["C", 0.0, 0.8333, 0.1255], ["C", 0.0, 0.3333, 0.1255], ["Si", 0.1667, 0.6667, 0.1673], ["Si", 0.3333, 0.0, 0.1673], ["Si", 0.1667, 0.1667, 0.1673], ["Si", 0.3333, 0.5, 0.1673], ["Si", 0.5, 0.8333, 0.1673], ["Si", 0.5, 0.3333, 0.1673], ["Si", 0.6667, 0.6667, 0.1673], ["Si", 0.8333, 0.0, 0.1673], ["Si", 0.6667, 0.1667, 0.1673], ["Si", 0.8333, 0.5, 0.1673], ["Si", 0.0, 0.8333, 0.1673], ["Si", 0.0, 0.3333, 0.1673], ["C", 1.0, 0.5, 0.1811], ["C", 0.1667, 0.8333, 0.1811], ["C", 0.0, 0.0, 0.1811], ["C", 0.1667, 0.3333, 0.1811], ["C", 0.3333, 0.6667, 0.1811], ["C", 0.3333, 0.1667, 0.1811], ["C", 0.5, 0.5, 0.1811], ["C", 0.6667, 0.8333, 0.1811], ["C", 0.5, 1.0, 0.1811], ["C", 0.6667, 0.3333, 0.1811], ["C", 0.8333, 0.6667, 0.1811], ["C", 0.8333, 0.1667, 0.1811], ["Si", 1.0, 0.5, 0.2231], ["Si", 0.1667, 0.8333, 0.2231], ["Si", 0.0, 0.0, 0.2231], ["Si", 0.1667, 0.3333, 0.2231], ["Si", 0.3333, 0.6667, 0.2231], ["Si", 0.3333, 0.1667, 0.2231], ["Si", 0.5, 0.5, 0.2231], ["Si", 0.6667, 0.8333, 0.2231], ["Si", 0.5, 1.0, 0.2231], ["Si", 0.6667, 0.3333, 0.2231], ["Si", 0.8333, 0.6667, 0.2231], ["Si", 0.8333, 0.1667, 0.2231], ["C", 0.1667, 0.6667, 0.2371], ["C", 0.3333, 0.0, 0.2371], ["C", 0.1667, 0.1667, 0.2371], ["C", 0.3333, 0.5, 0.2371], ["C", 0.5, 0.8333, 0.2371], ["C", 0.5, 0.3333, 0.2371], ["C", 0.6667, 0.6667, 0.2371], ["C", 0.8333, 0.0, 0.2371], ["C", 0.6667, 0.1667, 0.2371], ["C", 0.8333, 0.5, 0.2371], ["C", 0.0, 0.8333, 0.2371], ["C", 0.0, 0.3333, 0.2371], ["H", 0.1667, 0.6667, 0.2608], ["H", 0.3333, 0.0, 0.2608], ["H", 0.1667, 0.1667, 0.2608], ["H", 0.3333, 0.5, 0.2608], ["H", 0.5, 0.8333, 0.2608], ["H", 0.5, 0.3333, 0.2608], ["H", 0.6667, 0.6667, 0.2608], ["H", 0.8333, 0.0, 0.2608], ["H", 0.6667, 0.1667, 0.2608], ["H", 0.8333, 0.5, 0.2608], ["H", 0.0, 0.8333, 0.2608], ["H", 0.0, 0.3333, 0.2608], ["O", 0.8212, 0.1493, 0.6428], ["Si", 0.2685, 0.6677, 0.7634], ["O", 0.3873, 0.6801, 0.8332], ["O", 0.0146, 0.5106, 0.6442], ["O", 0.8672, 0.8834, 0.8449], ["N", 0.3067, 0.3378, 0.8591], ["O", 0.4558, 0.1759, 0.6892], ["Hf", 0.7038, 0.6943, 0.9336], ["N", 0.702, 0.1925, 0.6909], ["Si", 0.5864, 0.858, 0.7069], ["N", 0.6102, 0.5719, 0.7322], ["N", 0.8562, 0.6732, 0.9604], ["Hf", 0.7282, 0.5069, 0.859], ["O", 0.3937, 0.3306, 0.7489], ["N", 0.1692, 0.343, 0.962], ["N", 0.6595, 0.8675, 0.8042], ["O", 0.661, 0.5375, 0.9018], ["Hf", 0.8508, 0.0879, 0.9267], ["O", 0.574, 0.0906, 0.8469], ["Si", 0.4766, 0.1572, 0.8353], ["Si", 0.2957, 0.1628, 0.68], ["O", 0.1697, 0.5844, 0.7929], ["O", 0.8259, 0.3943, 0.8667], ["Hf", 0.4652, 0.8184, 0.937], ["O", 0.0422, 0.6236, 0.9194], ["Hf", 0.9501, 0.3079, 0.8638], ["O", 0.3181, 0.6601, 0.9638], ["O", 0.9811, 0.2186, 0.6897], ["Si", 0.5651, 0.7459, 0.832], ["O", 0.5548, 0.2301, 0.9054], ["N", 0.8416, 0.7744, 0.772], ["Hf", 0.4083, 0.5185, 0.8867], ["O", 0.9054, 0.5742, 0.7664], ["O", 0.8277, 0.1675, 0.964], ["O", 0.0306, 0.7022, 0.697], ["O", 0.2179, 0.7851, 0.8368], ["O", 0.3491, 0.8606, 0.9029], ["O", 0.656, 0.0691, 0.7629], ["O", 0.4827, 0.9216, 0.7128], ["O", 0.0174, 0.7568, 0.8712], ["Si", 0.7406, 0.7438, 0.7406], ["Si", 0.3283, 0.9496, 0.7783], ["Hf", 0.2485, 0.1621, 0.7796], ["O", 0.6723, 0.3394, 0.9649], ["O", 0.5079, 0.034, 0.6443], ["O", 0.6363, 0.0038, 0.916], ["Si", 0.5882, 0.9042, 0.7745], ["N", 0.9976, 0.2902, 0.9098], ["Hf", 0.9798, 0.8428, 0.6741], ["O", 0.3335, 0.5726, 0.7511], ["O", 0.3668, 0.37, 0.9171], ["O", 0.1531, 0.3348, 0.6425], ["O", 0.8733, 0.8088, 0.7156], ["O", 0.9918, 0.9884, 0.6436], ["Hf", 0.9199, 0.0392, 0.8081], ["Si", 0.5808, 0.1811, 0.6656], ["O", 0.8168, 0.8778, 0.9064], ["O", 0.617, 0.8358, 0.8639], ["Si", 0.44, 0.4065, 0.8319], ["Hf", 0.5693, 0.1318, 0.7296], ["O", 0.6403, 0.3294, 0.7435], ["Hf", 0.1629, 0.7047, 0.8822], ["O", 0.526, 0.6886, 0.916], ["O", 0.1649, 0.0091, 0.6911], ["O", 0.6599, 0.832, 0.9625], ["N", 0.344, 0.181, 0.9601], ["O", 0.1778, 0.6991, 0.7394], ["N", 0.5572, 0.5836, 0.8435], ["Hf", 0.1486, 0.646, 0.6729], ["O", 0.9381, 0.2131, 0.8251], ["Si", 0.4962, 0.6751, 0.656], ["O", 0.6357, 0.4874, 0.7865], ["Si", 0.8141, 0.1346, 0.6789], ["O", 0.9991, 0.0316, 0.9593], ["N", 0.2775, 0.3044, 0.6922], ["O", 0.8438, 0.6882, 0.6447], ["O", 0.486, 0.973, 0.9647], ["N", 0.402, 0.8372, 0.7768], ["O", 0.3424, 0.091, 0.8608], ["Hf", 0.1198, 0.4621, 0.9356], ["O", 0.647, 0.3202, 0.6434], ["O", 0.3448, 0.6758, 0.6429], ["O", 0.1424, 0.1028, 0.8939], ["O", 0.1163, 0.5282, 0.8515], ["O", 0.3468, 0.3442, 0.8022], ["Si", 0.2237, 0.6402, 0.8256], ["O", 0.0503, 0.117, 0.7733], ["Hf", 0.5267, 0.3359, 0.9375], ["Si", 0.789, 0.9167, 0.8722], ["O", 0.6353, 0.8143, 0.6412], ["O", 0.3635, 0.0604, 0.7503], ["O", 0.839, 0.086, 0.8766], ["O", 0.7415, 0.9673, 0.6913], ["O", 0.8583, 0.6336, 0.8225], ["Si", 0.5715, 0.4251, 0.7532], ["N", 0.1242, 0.0654, 0.8286], ["O", 0.5468, 0.5218, 0.9627], ["O", 0.1498, 0.8089, 0.9641], ["O", 0.3173, 0.1694, 0.6438], ["N", 0.1469, 0.8811, 0.7834], ["Si", 0.0056, 0.6657, 0.9515], ["O", 0.0024, 0.5174, 0.9668], ["O", 0.643, 0.8359, 0.7422], ["N", 0.4991, 0.6898, 0.6924], ["O", 0.2565, 0.5725, 0.9013], ["O", 0.4883, 0.5283, 0.6429], ["N", 0.5563, 0.3387, 0.8384], ["Hf", 0.023, 0.7549, 0.7447], ["Si", 0.1442, 0.3303, 0.6784], ["Hf", 0.0534, 0.8426, 0.8296], ["O", 0.1536, 0.8135, 0.645], ["Hf", 0.5195, 0.053, 0.8888], ["O", 0.1899, 0.4932, 0.6914], ["Si", 0.8048, 0.6135, 0.7874], ["Hf", 0.189, 0.1914, 0.936], ["O", 0.4033, 0.0898, 0.8033], ["Si", 0.2179, 0.1513, 0.8613], ["Hf", 0.3939, 0.4945, 0.7184]]}, "structure_after_r2scan": {"lattice_angstrom": [[9.228, 5.328, 0.0], [-9.228, 5.328, 0.0], [0.0, 0.0, 45.144]], "sites_fractional": [["Si", 0.9982, 0.4977, 0.6076], ["Si", 0.1635, 0.8301, 0.608], ["Si", 0.9977, 0.9965, 0.6079], ["Si", 0.1624, 0.3314, 0.6066], ["Si", 0.3327, 0.6677, 0.6051], ["Si", 0.3274, 0.1655, 0.6078], ["Si", 0.4976, 0.5014, 0.6063], ["Si", 0.6637, 0.8317, 0.6052], ["Si", 0.5003, 0.0054, 0.6076], ["Si", 0.6635, 0.3317, 0.6073], ["Si", 0.8336, 0.6688, 0.6086], ["Si", 0.8307, 0.1622, 0.6068], ["C", 0.165, 0.6652, 0.5934], ["C", 0.3305, 0.9992, 0.5943], ["C", 0.163, 0.1655, 0.5934], ["C", 0.3301, 0.4992, 0.5926], ["C", 0.4981, 0.8367, 0.5928], ["C", 0.4966, 0.3329, 0.5941], ["C", 0.6664, 0.6655, 0.5927], ["C", 0.8318, 0.9974, 0.5931], ["C", 0.6667, 0.1674, 0.5929], ["C", 0.8315, 0.4995, 0.5947], ["C", 1.0, 0.8322, 0.5932], ["C", 0.9962, 0.3313, 0.5934], ["Si", 0.1662, 0.6665, 0.5513], ["Si", 0.3324, 0.9996, 0.5519], ["Si", 0.1658, 0.166, 0.5516], ["Si", 0.3325, 0.4996, 0.551], ["Si", 0.4996, 0.8345, 0.5511], ["Si", 0.4992, 0.3333, 0.5517], ["Si", 0.6673, 0.6663, 0.5512], ["Si", 0.8333, 0.9993, 0.5513], ["Si", 0.6668, 0.1667, 0.5513], ["Si", 0.833, 0.4999, 0.552], ["Si", 0.0001, 0.8332, 0.5516], ["Si", 0.9989, 0.3329, 0.5515], ["C", 0.1667, 0.5, 0.5374], ["C", 0.3333, 0.8333, 0.5374], ["C", 0.1667, 1.0, 0.5374], ["C", 0.3333, 0.3333, 0.5374], ["C", 0.5, 0.6667, 0.5374], ["C", 0.5, 0.1667, 0.5374], ["C", 0.6667, 0.5, 0.5374], ["C", 0.8333, 0.8333, 0.5374], ["C", 0.6667, 1.0, 0.5374], ["C", 0.8333, 0.3333, 0.5374], ["C", 0.0, 0.6667, 0.5374], ["C", 0.0, 0.1667, 0.5374], ["Si", 0.1667, 0.5, 0.4955], ["Si", 0.3333, 0.8333, 0.4955], ["Si", 0.1667, 1.0, 0.4955], ["Si", 0.3333, 0.3333, 0.4955], ["Si", 0.5, 0.6667, 0.4955], ["Si", 0.5, 0.1667, 0.4955], ["Si", 0.6667, 0.5, 0.4955], ["Si", 0.8333, 0.8333, 0.4955], ["Si", 0.6667, 1.0, 0.4955], ["Si", 0.8333, 0.3333, 0.4955], ["Si", 0.0, 0.6667, 0.4955], ["Si", 0.0, 0.1667, 0.4955], ["C", 0.1667, 0.6667, 0.4815], ["C", 0.3333, 0.0, 0.4815], ["C", 0.1667, 0.1667, 0.4815], ["C", 0.3333, 0.5, 0.4815], ["C", 0.5, 0.8333, 0.4815], ["C", 0.5, 0.3333, 0.4815], ["C", 0.6667, 0.6667, 0.4815], ["C", 0.8333, 0.0, 0.4815], ["C", 0.6667, 0.1667, 0.4815], ["C", 0.8333, 0.5, 0.4815], ["C", 0.0, 0.8333, 0.4815], ["C", 0.0, 0.3333, 0.4815], ["Si", 0.1667, 0.6667, 0.4397], ["Si", 0.3333, 0.0, 0.4397], ["Si", 0.1667, 0.1667, 0.4397], ["Si", 0.3333, 0.5, 0.4397], ["Si", 0.5, 0.8333, 0.4397], ["Si", 0.5, 0.3333, 0.4397], ["Si", 0.6667, 0.6667, 0.4397], ["Si", 0.8333, 0.0, 0.4397], ["Si", 0.6667, 0.1667, 0.4397], ["Si", 0.8333, 0.5, 0.4397], ["Si", 0.0, 0.8333, 0.4397], ["Si", 0.0, 0.3333, 0.4397], ["C", 1.0, 0.5, 0.4259], ["C", 0.1667, 0.8333, 0.4259], ["C", 0.0, 0.0, 0.4259], ["C", 0.1667, 0.3333, 0.4259], ["C", 0.3333, 0.6667, 0.4259], ["C", 0.3333, 0.1667, 0.4259], ["C", 0.5, 0.5, 0.4259], ["C", 0.6667, 0.8333, 0.4259], ["C", 0.5, 1.0, 0.4259], ["C", 0.6667, 0.3333, 0.4259], ["C", 0.8333, 0.6667, 0.4259], ["C", 0.8333, 0.1667, 0.4259], ["Si", 1.0, 0.5, 0.3839], ["Si", 0.1667, 0.8333, 0.3839], ["Si", 0.0, 0.0, 0.3839], ["Si", 0.1667, 0.3333, 0.3839], ["Si", 0.3333, 0.6667, 0.3839], ["Si", 0.3333, 0.1667, 0.3839], ["Si", 0.5, 0.5, 0.3839], ["Si", 0.6667, 0.8333, 0.3839], ["Si", 0.5, 1.0, 0.3839], ["Si", 0.6667, 0.3333, 0.3839], ["Si", 0.8333, 0.6667, 0.3839], ["Si", 0.8333, 0.1667, 0.3839], ["C", 0.1667, 0.6667, 0.37], ["C", 0.3333, 0.0, 0.37], ["C", 0.1667, 0.1667, 0.37], ["C", 0.3333, 0.5, 0.37], ["C", 0.5, 0.8333, 0.37], ["C", 0.5, 0.3333, 0.37], ["C", 0.6667, 0.6667, 0.37], ["C", 0.8333, 0.0, 0.37], ["C", 0.6667, 0.1667, 0.37], ["C", 0.8333, 0.5, 0.37], ["C", 0.0, 0.8333, 0.37], ["C", 0.0, 0.3333, 0.37], ["H", 0.1667, 0.6667, 0.3463], ["H", 0.3333, 0.0, 0.3463], ["H", 0.1667, 0.1667, 0.3463], ["H", 0.3333, 0.5, 0.3463], ["H", 0.5, 0.8333, 0.3463], ["H", 0.5, 0.3333, 0.3463], ["H", 0.6667, 0.6667, 0.3463], ["H", 0.8333, 0.0, 0.3463], ["H", 0.6667, 0.1667, 0.3463], ["H", 0.8333, 0.5, 0.3463], ["H", 0.0, 0.8333, 0.3463], ["H", 0.0, 0.3333, 0.3463], ["Si", 0.9997, 0.4986, 0.0042], ["Si", 0.1677, 0.8332, 0.0007], ["Si", 0.0006, 0.0064, 0.9971], ["Si", 0.1713, 0.3347, 0.9996], ["Si", 0.3314, 0.6634, 0.0007], ["Si", 0.3367, 0.1684, 0.9982], ["Si", 0.509, 0.5027, 0.9991], ["Si", 0.6673, 0.834, 0.9997], ["Si", 0.4988, 0.9961, 0.9997], ["Si", 0.6689, 0.3328, 0.0008], ["Si", 0.8383, 0.6682, 0.9995], ["Si", 0.832, 0.1672, 0.9998], ["C", 0.168, 0.6671, 0.0153], ["C", 0.3341, 0.0003, 0.013], ["C", 0.1681, 0.1662, 0.0129], ["C", 0.339, 0.5009, 0.0133], ["C", 0.5001, 0.8306, 0.0139], ["C", 0.5019, 0.3341, 0.0137], ["C", 0.6719, 0.6699, 0.0133], ["C", 0.8339, 0.0007, 0.0128], ["C", 0.6656, 0.1645, 0.0138], ["C", 0.8338, 0.5009, 0.015], ["C", 0.0021, 0.8386, 0.0127], ["C", 0.0012, 0.3321, 0.0142], ["Si", 0.1675, 0.6672, 0.0565], ["Si", 0.3333, 0.0004, 0.0553], ["Si", 0.1667, 0.166, 0.0551], ["Si", 0.3348, 0.5, 0.0554], ["Si", 0.5001, 0.8326, 0.0557], ["Si", 0.4996, 0.3333, 0.0555], ["Si", 0.6677, 0.6672, 0.0555], ["Si", 0.8337, 0.9999, 0.0552], ["Si", 0.6661, 0.1659, 0.0556], ["Si", 0.8327, 0.5002, 0.0563], ["Si", 0.0002, 0.8351, 0.0552], ["Si", 1.0, 0.3325, 0.056], ["C", 0.1667, 0.5, 0.0696], ["C", 0.3333, 0.8333, 0.0696], ["C", 0.1667, 1.0, 0.0696], ["C", 0.3333, 0.3333, 0.0696], ["C", 0.5, 0.6667, 0.0696], ["C", 0.5, 0.1667, 0.0696], ["C", 0.6667, 0.5, 0.0696], ["C", 0.8333, 0.8333, 0.0696], ["C", 0.6667, 1.0, 0.0696], ["C", 0.8333, 0.3333, 0.0696], ["C", 0.0, 0.6667, 0.0696], ["C", 0.0, 0.1667, 0.0696], ["Si", 0.1667, 0.5, 0.1115], ["Si", 0.3333, 0.8333, 0.1115], ["Si", 0.1667, 1.0, 0.1115], ["Si", 0.3333, 0.3333, 0.1115], ["Si", 0.5, 0.6667, 0.1115], ["Si", 0.5, 0.1667, 0.1115], ["Si", 0.6667, 0.5, 0.1115], ["Si", 0.8333, 0.8333, 0.1115], ["Si", 0.6667, 1.0, 0.1115], ["Si", 0.8333, 0.3333, 0.1115], ["Si", 0.0, 0.6667, 0.1115], ["Si", 0.0, 0.1667, 0.1115], ["C", 0.1667, 0.6667, 0.1255], ["C", 0.3333, 0.0, 0.1255], ["C", 0.1667, 0.1667, 0.1255], ["C", 0.3333, 0.5, 0.1255], ["C", 0.5, 0.8333, 0.1255], ["C", 0.5, 0.3333, 0.1255], ["C", 0.6667, 0.6667, 0.1255], ["C", 0.8333, 0.0, 0.1255], ["C", 0.6667, 0.1667, 0.1255], ["C", 0.8333, 0.5, 0.1255], ["C", 0.0, 0.8333, 0.1255], ["C", 0.0, 0.3333, 0.1255], ["Si", 0.1667, 0.6667, 0.1673], ["Si", 0.3333, 0.0, 0.1673], ["Si", 0.1667, 0.1667, 0.1673], ["Si", 0.3333, 0.5, 0.1673], ["Si", 0.5, 0.8333, 0.1673], ["Si", 0.5, 0.3333, 0.1673], ["Si", 0.6667, 0.6667, 0.1673], ["Si", 0.8333, 0.0, 0.1673], ["Si", 0.6667, 0.1667, 0.1673], ["Si", 0.8333, 0.5, 0.1673], ["Si", 0.0, 0.8333, 0.1673], ["Si", 0.0, 0.3333, 0.1673], ["C", 1.0, 0.5, 0.1811], ["C", 0.1667, 0.8333, 0.1811], ["C", 0.0, 0.0, 0.1811], ["C", 0.1667, 0.3333, 0.1811], ["C", 0.3333, 0.6667, 0.1811], ["C", 0.3333, 0.1667, 0.1811], ["C", 0.5, 0.5, 0.1811], ["C", 0.6667, 0.8333, 0.1811], ["C", 0.5, 1.0, 0.1811], ["C", 0.6667, 0.3333, 0.1811], ["C", 0.8333, 0.6667, 0.1811], ["C", 0.8333, 0.1667, 0.1811], ["Si", 1.0, 0.5, 0.2231], ["Si", 0.1667, 0.8333, 0.2231], ["Si", 0.0, 0.0, 0.2231], ["Si", 0.1667, 0.3333, 0.2231], ["Si", 0.3333, 0.6667, 0.2231], ["Si", 0.3333, 0.1667, 0.2231], ["Si", 0.5, 0.5, 0.2231], ["Si", 0.6667, 0.8333, 0.2231], ["Si", 0.5, 1.0, 0.2231], ["Si", 0.6667, 0.3333, 0.2231], ["Si", 0.8333, 0.6667, 0.2231], ["Si", 0.8333, 0.1667, 0.2231], ["C", 0.1667, 0.6667, 0.2371], ["C", 0.3333, 0.0, 0.2371], ["C", 0.1667, 0.1667, 0.2371], ["C", 0.3333, 0.5, 0.2371], ["C", 0.5, 0.8333, 0.2371], ["C", 0.5, 0.3333, 0.2371], ["C", 0.6667, 0.6667, 0.2371], ["C", 0.8333, 0.0, 0.2371], ["C", 0.6667, 0.1667, 0.2371], ["C", 0.8333, 0.5, 0.2371], ["C", 0.0, 0.8333, 0.2371], ["C", 0.0, 0.3333, 0.2371], ["H", 0.1667, 0.6667, 0.2608], ["H", 0.3333, 0.0, 0.2608], ["H", 0.1667, 0.1667, 0.2608], ["H", 0.3333, 0.5, 0.2608], ["H", 0.5, 0.8333, 0.2608], ["H", 0.5, 0.3333, 0.2608], ["H", 0.6667, 0.6667, 0.2608], ["H", 0.8333, 0.0, 0.2608], ["H", 0.6667, 0.1667, 0.2608], ["H", 0.8333, 0.5, 0.2608], ["H", 0.0, 0.8333, 0.2608], ["H", 0.0, 0.3333, 0.2608], ["O", 0.8253, 0.1458, 0.6426], ["Si", 0.2787, 0.6585, 0.7636], ["O", 0.3972, 0.6659, 0.8344], ["O", 0.0153, 0.5051, 0.644], ["O", 0.8786, 0.8727, 0.8457], ["N", 0.3245, 0.328, 0.8588], ["O", 0.4601, 0.1694, 0.689], ["Hf", 0.7025, 0.6835, 0.9338], ["N", 0.7056, 0.1847, 0.6904], ["Si", 0.5966, 0.8502, 0.7067], ["N", 0.6175, 0.5623, 0.7319], ["N", 0.8573, 0.6684, 0.9606], ["Hf", 0.7554, 0.51, 0.8601], ["O", 0.4005, 0.3199, 0.7483], ["N", 0.1735, 0.3397, 0.9623], ["N", 0.6704, 0.857, 0.8041], ["O", 0.6692, 0.5292, 0.9028], ["Hf", 0.8508, 0.0749, 0.9279], ["O", 0.5927, 0.0843, 0.8475], ["Si", 0.4999, 0.1542, 0.8347], ["Si", 0.3007, 0.1566, 0.6797], ["O", 0.1813, 0.5749, 0.7932], ["O", 0.839, 0.3847, 0.8684], ["Hf", 0.4676, 0.8127, 0.937], ["O", 0.0464, 0.6205, 0.9198], ["Hf", 0.9578, 0.2929, 0.8646], ["O", 0.3187, 0.6563, 0.9638], ["O", 0.9864, 0.2158, 0.6896], ["Si", 0.5776, 0.7352, 0.8321], ["O", 0.5552, 0.2172, 0.9064], ["N", 0.8513, 0.7628, 0.7713], ["Hf", 0.4122, 0.5117, 0.8856], ["O", 0.9166, 0.5647, 0.7649], ["O", 0.8301, 0.1666, 0.9638], ["O", 0.0415, 0.6982, 0.697], ["O", 0.2254, 0.7709, 0.838], ["O", 0.3504, 0.8477, 0.9021], ["O", 0.6655, 0.0594, 0.7627], ["O", 0.4914, 0.9117, 0.7131], ["O", 0.9997, 0.7109, 0.869], ["Si", 0.7499, 0.7336, 0.7401], ["Si", 0.3415, 0.9399, 0.7787], ["Hf", 0.2607, 0.1503, 0.7799], ["O", 0.6722, 0.3357, 0.965], ["O", 0.5103, 0.0297, 0.644], ["O", 0.6389, 0.9952, 0.9157], ["Si", 0.6001, 0.8948, 0.7742], ["N", 0.0071, 0.2748, 0.9106], ["Hf", 0.9868, 0.8369, 0.6731], ["O", 0.3417, 0.5623, 0.7509], ["O", 0.3689, 0.3654, 0.9167], ["O", 0.1559, 0.3318, 0.6424], ["O", 0.8806, 0.7997, 0.715], ["O", 0.9958, 0.9848, 0.6437], ["Hf", 0.932, 0.0287, 0.8084], ["Si", 0.585, 0.1763, 0.6653], ["O", 0.8213, 0.8661, 0.907], ["O", 0.6274, 0.8263, 0.8637], ["Si", 0.4615, 0.3979, 0.8322], ["Hf", 0.5775, 0.1215, 0.7295], ["O", 0.6473, 0.3187, 0.7428], ["Hf", 0.1643, 0.684, 0.8824], ["O", 0.5253, 0.6788, 0.9157], ["O", 0.1708, 0.0034, 0.6911], ["O", 0.6617, 0.8287, 0.9623], ["N", 0.3436, 0.178, 0.96], ["O", 0.1885, 0.6932, 0.7402], ["N", 0.5722, 0.5756, 0.8437], ["Hf", 0.1539, 0.6399, 0.6717], ["O", 0.9497, 0.2, 0.8259], ["Si", 0.5003, 0.6711, 0.6558], ["O", 0.6451, 0.4759, 0.7855], ["Si", 0.8196, 0.1292, 0.6784], ["O", 0.9985, 0.0289, 0.9593], ["N", 0.2823, 0.2988, 0.6916], ["O", 0.8453, 0.6842, 0.6444], ["O", 0.4864, 0.9683, 0.9642], ["N", 0.4137, 0.8266, 0.7771], ["O", 0.3604, 0.0841, 0.8597], ["Hf", 0.1178, 0.4521, 0.9364], ["O", 0.6493, 0.3162, 0.6435], ["O", 0.348, 0.6732, 0.6431], ["O", 0.1586, 0.0931, 0.8935], ["O", 0.1265, 0.5113, 0.8512], ["O", 0.3668, 0.3301, 0.8027], ["Si", 0.2344, 0.6273, 0.826], ["O", 0.0627, 0.1064, 0.7739], ["Hf", 0.5286, 0.3295, 0.9371], ["Si", 0.7982, 0.9061, 0.8726], ["O", 0.6369, 0.8118, 0.6411], ["O", 0.3723, 0.0485, 0.7503], ["O", 0.8473, 0.0745, 0.8774], ["O", 0.7509, 0.9622, 0.6911], ["O", 0.8685, 0.622, 0.8206], ["Si", 0.5783, 0.4144, 0.7524], ["N", 0.136, 0.0524, 0.8288], ["O", 0.5468, 0.5164, 0.9628], ["O", 0.1496, 0.8048, 0.9643], ["O", 0.3197, 0.1638, 0.6436], ["N", 0.1602, 0.8729, 0.7842], ["Si", 0.0066, 0.6612, 0.9516], ["O", 0.0015, 0.5121, 0.9671], ["O", 0.653, 0.8269, 0.7421], ["N", 0.5092, 0.6824, 0.6922], ["O", 0.2529, 0.5577, 0.9014], ["O", 0.4909, 0.5246, 0.6425], ["N", 0.5809, 0.3348, 0.8387], ["Hf", 0.0339, 0.7477, 0.7439], ["Si", 0.1495, 0.3263, 0.6781], ["Hf", 0.0619, 0.8265, 0.8288], ["O", 0.1543, 0.8088, 0.6448], ["Hf", 0.52, 0.043, 0.8885], ["O", 0.1973, 0.4898, 0.6909], ["Si", 0.8139, 0.6006, 0.7859], ["Hf", 0.1915, 0.1881, 0.9351], ["O", 0.4222, 0.0811, 0.8032], ["Si", 0.2336, 0.1416, 0.8608], ["Hf", 0.4017, 0.4863, 0.7179]]}, "definitions": "The barrier for holes is the channel's valence edge less the insulator's, and that for electrons is the insulator's conduction edge less the channel's. By our own rule, the glass's valence edge passes over one filled level for every 20 anions, which in oxides usually puts it 0.2 to 0.7 eV under the highest, and with nitrogen can put it further. Its conduction edge passes over up to as many empty levels that are spread over fewer than ten atoms.", "run_times": ["r²SCAN and HSE06 on the channel's crystal (8 atoms): 8 s on 16 vCPUs (Intel Xeon).", "melt, quench and vibrations of the glass with PET-MAD, 6 runs (107 atoms): 2,197 to 2,683 s each on 4 vCPUs (AMD EPYC).", "r²SCAN relaxation of the glass in the DFT code, 6 runs (107 atoms): 166 to 1,080 s each on 16 vCPUs (AMD EPYC, Intel Xeon).", "levels of the glass in the DFT code, once with HSE06 and twice with dielectric-dependent PBE0, 6 runs (107 atoms): 377 to 903 s each on 16 vCPUs (AMD EPYC, Intel Xeon).", "melt and quench of the insulator on the channel with PET-MAD, 10 runs (286 atoms): 690 to 2,000 s each on 16 vCPUs (AMD EPYC, Intel Xeon).", "r²SCAN relaxation of the stack in the DFT code, 10 runs (382 atoms): 276 to 646 s each on 16 vCPUs (AMD EPYC, Intel Xeon)."]}